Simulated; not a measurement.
{"formula": "Sc3Se3S", "space_group": "I4_132", "property": "plasma frequency and Fermi velocity", "method": {"name": "r²SCAN", "program": "The DFT code and BoltzTraP2 26.3.1", "known_error": "In our tests on 28 metals, its plasma frequencies missed the measured ones by 13% in the median and were mostly too high, most of all in the magnets Fe and FeSn, at 1.7 and 2.6 times the measured."}, "notes": ["BoltzTraP2 interpolated the bands from 47 irreducible k-points. The sums over the Fermi surface are at 300 K, without spin–orbit coupling. The plasma frequency is Drude's, unscreened. All electrons are taken to have one mean free path λ, which isn't calculated. Correlations that make electrons heavier are left out."], "structure": {"cell": {"a": 10.724}, "sites": [["Sc", "24g", 0.125, 0.1259, 0.3759], ["Se", "24h", 0.125, 0.3744, 0.8756], ["S", "8a", 0.125, 0.125, 0.125]], "relaxed_in": "r²SCAN", "starting_structure": "a calculated one from the Alexandria database"}, "values": {"plasma_frequency_eV": 2.68, "rms_fermi_velocity_1e5_m_per_s": 3.79, "resistivity_times_mean_free_path_1e-16_ohm_m2": 27.0}, "ground_state": {"method": "r²SCAN", "program": "dft", "energy_above_hull_meV_per_atom": 28, "magnetic_order": "none"}, "notes_on_the_results": {"notes": ["On their own k-mesh, these sums have 0.42 states per eV and atom at the Fermi level.", "The remaining notes are on the crystal's structure and ground state.", "The ground state's Fermi level lies about 0.9 eV above a gap of about 0.8 eV, with 4 electrons between them for every 28 atoms."]}, "run_times": {"this_property": ["r²SCAN single point with band energies, 5 runs (28 atoms, 5×5×5 k-mesh): from 19 s (bands at 10 k-points) to 3.9 min (bands at 320 k-points) on 16 vCPUs (AMD EPYC), summing to 8.7 min.", "BoltzTraP2, band interpolation and Boltzmann transport, 3 runs (28 atoms, 6 bands): from 2 s (10 irreducible k-points) to 3 s (47 irreducible k-points) on 4 vCPUs (Intel Xeon), summing to 7 s.", "Together these used 2.3 vCPU-hours."]}}